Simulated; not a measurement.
{"formula": "LaMoO4F", "space_group": "C2/m", "property": "spin–orbit splittings at the band edges", "method": {"name": "r²SCAN with spin–orbit coupling", "program": "dft", "known_error": "In our tests on 11 semiconductors with no atom heavier than tellurium, r²SCAN's split-off energies were typically 5% under the measured ones (in Carrier and Wei, arXiv:cond-mat/0403409), while its gaps are usually too narrow, and its spin splittings have had only one test against measurement (Sakano et al., arXiv:1205.3005)."}, "notes": ["The bands, and so the gap, were made self-consistent with spin–orbit coupling, with no atom moved.", "The crystal has an inversion, which with time reversal keeps every level twofold, so no band's spins are split.", "Coordinates of k are in the reciprocal axes of the conventional cell.", "The remaining notes are on the crystal's structure and ground state.", "In a wide-gap oxide of Ti, V, Nb, Ta, Mo or W, the gap in r²SCAN is typically 0 to 15% below the measured edge of absorption, by our tests."], "structure": {"cell": {"a": 9.975, "b": 7.667, "c": 7.151, "beta": 107.74}, "sites": [["La", "4i", 0.2054, 0, 0.1101], ["Mo", "4i", 0.3501, 0, 0.7249], ["O", "4i", 0.2674, 0, 0.4719], ["O", "4i", 0.4671, 0, 0.2251], ["O", "8j", 0.2033, 0.3195, 0.157], ["F", "4i", 0.013, 0, 0.8248]], "relaxed_in": "r²SCAN", "starting_structure": "a calculated one from the Alexandria database"}, "values": {"r²SCAN_gap_without_the_coupling_eV": 4.24, "r²SCAN_gap_with_the_coupling_eV": 4.24, "valence_top_at": "Γ", "conduction_bottom_at": "zone-boundary point k = (0, 0, 0.5)", "valence_spin_splitting_meV": 0, "valence_spin_splitting_coefficient_α_eV_Å": 0, "conduction_spin_splitting_meV": 0, "conduction_spin_splitting_coefficient_α_eV_Å": 0}, "ground_state": {"method": "r²SCAN", "program": "dft", "energy_above_hull_meV_per_atom": 29, "magnetic_order": "none"}, "notes_on_the_results": {"notes": ["Without the coupling, neither edge is a threefold level that lies clear of the other bands, so no split-off energy is given.", "The remaining notes are on the crystal's structure and ground state.", "Another structure of this formula, one built by analogy with a form of SmMoO₄F, in space group P2_1/c, lies 19 meV per atom below the crystal."]}, "run_times": {"this_property": ["r²SCAN+SOC single point with band energies (14 atoms, 45 k-points, with a search for the band edges over many further k-points): 17 s on 16 vCPUs (AMD EPYC)."]}}